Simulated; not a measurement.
{"formula": "NbVSi2As2", "space_group": "P4mm", "property": "optical response and colour of a metal", "method": {"name": "r²SCAN", "program": "dft", "known_error": "In our tests on 21 metals, its reflectance near 633 nm missed the measured one by 4 percentage points in the median, but by 19 to 28 in copper, TiN and AuAl₂, and in an earlier test by 38 in VN."}, "notes": ["The spectrum is that of independent particles, without local fields or spin–orbit coupling. The free electrons' damping isn't calculated, but taken as 0.1 eV. The transitions between bands are smeared by 0.1 eV, and their lifetimes, which would smooth peaks and dips, are left out.", "A reflectance is a flat surface's at normal incidence, and the colour is that of its mirror reflection in daylight. They and ε are means over polarisations. The film is free-standing and has that mean ε, and the sunlight is AM1.5G. The sphere is far smaller than the wavelength, and a value for a range is a mean over photon energy.", "The lowest plasmon is taken as the first energy at which ε₁ rises through zero with an ε₂ under 2, or under 5 if that zero is sharp. The strongest peak of energy loss can lie far higher. Over 8 eV ε₁ often grazes zero, so the plasmon can be many eV wide, and another zero could have counted. Its energy hasn't been tested against measurement."], "structure": {"cell": {"a": 3.449, "c": 7.687}, "sites": [["Nb", "1a", 0, 0, 0], ["V", "1b", 0.5, 0.5, 0.4927], ["Si", "2c", 0.5, 0, 0.7363], ["As", "1a", 0, 0, 0.3688], ["As", "1b", 0.5, 0.5, 0.142]], "relaxed_in": "r²SCAN", "starting_structure": "a calculated one from the Open Quantum Materials Database"}, "values": {"unscreened_plasma_energy_of_free_electrons_eV": 2.04, "polarisation_of_plasmon_and_onset": "none, as they are those of the mean ε", "lowest_plasmon_eV": 20.51, "interband_onset_eV": null, "reflectance_percent": {"450 nm": 54, "550 nm": 51, "633 nm": 49, "650 nm": 49}, "permittivity_at_633_nm": {"ε1": 20, "ε2": 19}, "interband_ε2": {"0.5 eV": 32, "0.75 eV": 20, "1 eV": 14, "1.25 eV": 16, "1.5 eV": 18, "2 eV": 19, "3 eV": 24, "5 eV": 17}, "colour_CIELAB": {"L*": 77, "a*": -1, "b*": -3, "C*": 3}, "sunlight_absorbed_by_an_opaque_piece_percent": 50, "daylight_through_a_10_nm_film_percent": 17, "width_of_hyperbolic_range_eV": 0.0, "absorption_of_a_small_sphere_in_water_um2_per_um3": {"400 to 700 nm": 6.6, "700 to 1350 nm": 3.0}, "mean_interband_ε2_from_800_to_2500_nm": 18}, "ground_state": {"method": "r²SCAN", "program": "dft", "energy_above_hull_meV_per_atom": 18, "magnetic_order": "none"}, "notes_on_the_results": {"notes": ["The free electrons' plasma energy is 2.04 eV (2.1 across c and 2.0 along c). The mean ε₁ first rises through zero at 0.54 eV, but with an ε₂ of 31 that is too damped to count as a plasmon. The lowest zero that is sharp, or has little loss, is the plasmon at 20.51 eV.", "Up to 8 eV, the mean ε₂ of the transitions between bands has a local peak of 27 at 2.6 eV. It is already over 1 at 0.3 eV, the lowest energy that is looked at, so no onset is given. A clear window, in which it stays under 1 just above the plasmon, is looked for only where the plasmon lies under 5 eV.", "At 633 nm, depending on the polarisation, it reflects 48% across c and 52% along c, a contrast of 4 points.", "The absorption of a small sphere of it in water has no strong, clear peak between 0.5 and 5 eV, but rises to 30 μm² per μm³ by 5 eV. The sphere's plasmon needs ε₁ near −3.5 and a small ε₂.", "From 3.98 eV to 4.25 eV, ε₁ is negative for one polarisation and positive for another, and that is the widest of several such stretches. But to count as hyperbolic it has to be larger in size than ε₂ in both, and no such range is 0.05 eV wide. Within that stretch it comes nearest at 4.08 eV, where ε is −0.63 + 20i across c and 2.1 + 18i along c."]}, "run_times": {"this_property": ["r²SCAN single point with independent-particle optics (6 atoms, 648 k-points, 324-point k-mesh for the optics, 72 bands, k·p interpolation between the k-points): 36 s on 4 vCPUs (AMD EPYC)."]}}